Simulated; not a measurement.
{"formula": "Sc4Se3S", "space_group": "Cmmm", "property": "electron–phonon coupling and superconductivity", "method": {"name": "Harmonic phonons and their coupling to the electrons by linear response in r²SCAN, without spin–orbit coupling, and then the isotropic Eliashberg equations, with an assumed μ* of 0.13, the conventional value (arXiv:cond-mat/9604124), which we take at the phonons' root mean square energy", "program": "dft", "known_error": "In our tests on 39 superconductors it gave 0.3 to 5.5 times the measured transition temperature, and typically 1.3 times, on 20 its λ was typically 1.5 times the value inferred from experiment, and a few metals that hardly superconduct, or don't, got transitions of up to 12 K."}, "notes": ["The mesh of phonons stands for a supercell 11 Å wide. The electrons' smearing of 0.4 eV, with which the phonons were calculated, can hide a weak charge-density wave. For the sums over the Fermi surface, the phonons and their coupling were interpolated onto a much denser mesh.", "Spin fluctuations are left out, and if they are strong here they would lower the transition, or remove it.", "Our own script gets the gap at 0 K, which is Δ and not 2Δ, from the isotropic transition by Mitrović's fit, the coherence length from that gap, and the penetration depth from λ and the plasma energy, as means over directions for a crystal without defects."], "values": {"electron_phonon_coupling_lambda": 0.56, "lambda_by_the_element_that_moves": {"Sc": 0.33, "Se": 0.2, "S": 0.03}, "three_lowest_branches_share_of_lambda_percent": 34, "most_strongly_coupled_share_of_the_zone_that_gives_half_of_lambda_percent": 39, "superconducting_temperature_K": 1.9, "superconducting_temperature_at_other_mu_star_K": {"0.10": 3.0, "0.16": 1.1}, "superconducting_temperature_anisotropic_K": 2.2, "superconducting_temperature_by_mcmillans_formula_K": 2.1, "superconducting_temperature_by_allen_and_dynes_formula_K": 2.2, "superconducting_gap_meV": 0.29, "gap_spread_percent": 76, "london_penetration_depth_nm": 69, "coherence_length_nm": 210, "sommerfeld_coefficient_with_phonon_enhancement_mJ_per_K2_per_mol_of_formula_units": 15, "states_of_both_spins_at_fermi_level_per_eV_per_atom": 0.5, "plasma_energy_eV": 3.6, "root_mean_square_fermi_speed_1e6_m_per_s": 0.44, "coupling_weighted_logarithmic_mean_phonon_energy_meV": 15, "coupling_weighted_root_mean_square_phonon_energy_meV": 18, "lambda_times_mean_square_phonon_energy_meV2": 190, "phonon_energy_below_which_half_of_lambda_lies_meV": 16, "highest_phonon_energy_meV": 45}, "structure": {"cell": {"a": 7.668, "b": 10.813, "c": 3.807}, "sites": [["Sc", "4g", 0.2251, 0, 0], ["Sc", "4j", 0, 0.2347, 0.5], ["Se", "2c", 0.5, 0, 0.5], ["Se", "4e", 0.25, 0.25, 0], ["S", "2d", 0, 0, 0.5]], "relaxed_in": "r²SCAN", "starting_structure": "a calculated one from the Alexandria database"}, "ground_state": {"method": "r²SCAN", "program": "dft", "energy_above_hull_meV_per_atom": 36, "magnetic_order": "none"}, "notes_on_the_results": {"notes": ["The anisotropic transition temperature is from equations that let the gap vary over the Fermi surface, and follow the density of states away from the Fermi level. At a quarter of that temperature, the middle 90% of the states at the Fermi level have gaps of 0.20 to 0.44 meV, a spread of 76% of their mean.", "With an eighth of the points on the mesh for the Fermi surface, λ comes out 2% lower, and the transition 0.2 K lower. The full mesh's density of states is within 3% of the converged one. The phonons' own mesh wasn't refined. At q = (0, 0, 0.5), q = (0, 1, 0.5) and q = (0.5, 0.5, 0.5) in the reciprocal axes of the cell that is given, where a distortion would double the primitive cell, the phonons are merely interpolated, so an instability there could be missed."]}, "run_times": {"this_property": ["r²SCAN single point, 2 runs (8 atoms): 10 s (54 k-points) and 22 s (600 k-points) on 4 vCPUs (Intel Xeon).", "r²SCAN relaxation (8 atoms, 240 k-points, 2 steps): 22 s on 4 vCPUs (Intel Xeon Platinum 8488C).", "r²SCAN DFPT electron–phonon coupling with its ground state, Boltzmann resistivity and Eliashberg equations (8 atoms, 324 k-points, 12-point q-mesh, 6,144-point fine k- and q-mesh): 35 min on 60 vCPUs (AMD EPYC).", "Together these used 35 vCPU-hours."]}}